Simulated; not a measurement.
{"formula": "La7GaCl12", "space_group": "R-3", "property": "electric field gradients and quadrupole couplings", "method": {"name": "r²SCAN+rVV10", "program": "dft", "known_error": "In our tests on 74 crystals, none a known magnet or with a U, 83 quadrupole couplings lay typically 10% from the measured ones, but small ones can be far off, and in four salts with nearly degenerate d orbitals Fe's Mössbauer splittings were mostly 1.6 to 3 times too large."}, "notes": ["The gradients are for atoms at rest. Vzz is the tensor's principal value of largest size. A coupling is the size of eQVzz/h, for the isotope's tabulated quadrupole moment Q (Stone, IAEA, INDC(NDS)-0833, 2021). A site's number counts its element's sites in the structure's order.", "The gradients are those of the magnetic state, whose order, uneven filling of the orbitals or slight distortion can give a site a gradient or an asymmetry that the structure's symmetry forbids. Where it makes a site's atoms differ, the largest is given. An NQR line leaves out the hyperfine field of that order, which would split it.", "The remaining notes are on the crystal's structure and ground state.", "r²SCAN+rVV10 can choose the wrong magnetic order, or give one to a crystal that really has none."], "caution": "Some of these results are doubtful; see the notes after them.", "values": {"sites": {"La1": {"Vzz_1e21_V_per_m2": 6.88, "asymmetry": 0.0, "isotope": "139La", "quadrupole_coupling_size_MHz": 34.3, "highest_NQR_line_MHz": 7.34}, "La2": {"Vzz_1e21_V_per_m2": -6.38, "asymmetry": 0.89, "isotope": "139La", "quadrupole_coupling_size_MHz": 31.8, "highest_NQR_line_MHz": 6.24}, "Ga": {"Vzz_1e21_V_per_m2": 3.96, "asymmetry": 0.0, "isotope": "69Ga", "quadrupole_coupling_size_MHz": 16.4, "highest_NQR_line_MHz": 8.18}, "Cl1": {"Vzz_1e21_V_per_m2": -4.04, "asymmetry": 0.66, "Vzz_axis": "at 87° to its shortest bond (to La)", "isotope": "35Cl", "quadrupole_coupling_size_MHz": 7.99, "highest_NQR_line_MHz": 4.28}, "Cl2": {"Vzz_1e21_V_per_m2": -0.4, "asymmetry": 0.35, "Vzz_axis": "at 53° to its shortest bond (to La)", "isotope": "35Cl", "quadrupole_coupling_size_MHz": 0.791, "highest_NQR_line_MHz": 0.403}}}, "structure": {"cell": {"a": 15.36, "c": 8.97}, "sites": [["La", "3a", 0, 0, 0], ["La", "18f", 0.0368, 0.1703, 0.3012], ["Ga", "3b", 0, 0, 0.5], ["Cl", "18f", 0.0389, 0.5806, 0.1635], ["Cl", "18f", 0.0419, 0.1908, 0.8534]], "relaxed_in": "r²SCAN+rVV10", "starting_structure": "a calculated one from the Alexandria database"}, "ground_state": {"method": "r²SCAN+rVV10", "program": "dft", "energy_above_hull_meV_per_atom": 69, "magnetic_order": "antiferromagnetic"}, "notes_on_the_results": {"notes": ["By Löwdin's projections, Cl1's p orbital along the axis of Vzz holds 1.88 electrons, and the two across it 1.78 each on average; Cl2's p orbital along the axis of Vzz holds 1.81 electrons, and the two across it 1.80 each on average. These counts move charge from anions to cations, so they compare only between sites with like neighbours, and to about 0.03 electron. In our tests an imbalance of under 0.2 electron followed the gradient poorly.", "Where the asymmetry is near 1, Vzz's sign and axis say little.", "The remaining notes are on the crystal's structure and ground state.", "In r²SCAN+rVV10, a gap as narrow as this crystal's is often half the real one, or less."]}, "run_times": {"this_property": ["r²SCAN+rVV10 single point with electric field gradients (40 atoms, 108 k-points, spin-polarised): 20 min on 16 vCPUs (Intel Xeon).", "r²SCAN+rVV10 single point (40 atoms, 108 k-points, spin-polarised): 36 min on 16 vCPUs (Intel Xeon).", "Together these used 15 vCPU-hours."]}}